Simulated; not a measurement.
{"formula": "Rb2PdTe2", "space_group": "Immm", "property": "lattice thermal conductivity", "of": {"temperature_K": 600}, "method": {"name": "the phonons' Boltzmann equation with three-phonon, four-phonon and isotope scattering, and wave-like tunnelling between branches, on forces from r²SCAN+rVV10", "program": "The DFT code, phono3py 4.13 and FourPhonon 1.3, with our own scripts for the force constants", "known_error": "In our tests near 300 K, some in PBEsol, crystals that were too anharmonic for this method or had imaginary modes came out at 0.3 to 4 times the measured value."}, "notes": ["The crystal is taken as perfectly ordered, and any mixing of its elements on one kind of site, as in a solid solution, would usually lower the conductivity, and greatly if their masses differ widely.", "Wavevectors q are in the reciprocal axes of the conventional cell.", "The values leave out spin–orbit coupling.", "The remaining notes are on the crystal's structure and ground state.", "Without spin–orbit coupling, a narrow gap in r²SCAN+rVV10 of a compound of Sb, Te, Hg or Tl can be too wide as well as too narrow.", "With spin–orbit coupling a gap in r²SCAN+rVV10 is usually too narrow, so it needn't be nearer the real one than the gap without."], "caution": "Some of these results are doubtful; see the notes after them.", "structure": {"cell": {"a": 4.028, "b": 8.082, "c": 10.614}, "sites": [["Rb", "4i", 0, 0, 0.3013], ["Pd", "2b", 0, 0.5, 0.5], ["Te", "4g", 0, 0.2155, 0]], "relaxed_in": "r²SCAN+rVV10", "starting_structure": "a calculated one from the Materials Project"}, "values": {"conductivity_W_per_m_K": null}, "ground_state": {"method": "r²SCAN+rVV10", "program": "dft", "energy_above_hull_meV_per_atom": 0, "magnetic_order": "none"}, "notes_on_the_results": {"notes": ["The conductivity isn't settled, since in displacements as large as thermal motion's at 600 K the cubic forces are 32.6% of the harmonic ones, and we trust force constants of the lattice at rest only up to 30%. Its phonons' widths are on average 6.3% of their frequencies. The fitted force constants give no imaginary phonon.", "The solution itself came to 0.82 W/(m K), as a mean over directions. That and the figures below may be far off, and count as no values. In our tests, crystals that were too anharmonic mostly came out at 0.4 to 0.9 times their measured conductivities, but CuI at 4 times. The force constants were fitted to the forces in 138 randomly displaced supercells, with Born charges found by perturbation theory with r²SCAN.", "By direction, the solution came to 1.32 W/(m K) along a, 0.59 along b and 0.55 along c.", "The heat capacity is 1.19 MJ/(m³ K). In displacements as large as classical thermal motion's, the cubic forces are 33% of the harmonic ones. The strongest bonds set that figure, which says little of a loosely held atom. Over all the modes, most of which carry little heat, the phonons' widths are on average 6.3% of their frequencies. Four-phonon collisions make 21% of the scattering of those that carry the heat.", "Half of the heat is carried by phonons below 31 cm⁻¹, and nine tenths below 67, in a spectrum that reaches 202 and whose widest gap runs from 148 to 186. Half is carried by free paths of over 8.9 nm, in modes that hold 1.6% of the heat capacity. Half is carried by phonons that are faster than 1.8 km/s, and half by those that live longer than 4.7 ps. These medians follow whichever modes still carry the heat, so more scattering can raise them. Those figures are of the mean over directions. In the worst one, half of the heat is carried by modes that hold 0.51% of the heat capacity, and the carriers' velocities have a median component that way of 1.3 km/s, and their lifetimes a median of 5.9 ps. In the best, those are 0.81%, 1.9 km/s and 4.2 ps.", "By frequency, in steps of 10 cm⁻¹ from zero, the shares of the heat are 6, 29, 14, 18, 11, 8, 6 and 4%, with 5% above 80. By branch, counted from the lowest at each wavevector, the first 6 carry 32, 23, 25, 6, 4 and 4%, and the other 9 together 7%.", "These are the 8 modes with the largest shares of the heat on this mesh of 2,394 wavevectors, each with its number of equivalent wavevectors, its frequency, speed and lifetime, and their joint share: branch 3 at q = (1/19, 0, 0), ×2, 16 cm⁻¹, 3.7 km/s, 58 ps, 3.9%; branch 3 at q = (1/19, 0, 1/7), ×4, 17 cm⁻¹, 3.4 km/s, 30 ps, 3.1%; branch 2 at q = (0, 1/9, 1/7), ×4, 10 cm⁻¹, 1.5 km/s, 96 ps, 1.9%; branch 3 at q = (0, 1/9, 0), ×2, 12 cm⁻¹, 2.6 km/s, 42 ps, 1.5%; branch 2 at q = (1/19, 0, 1/7), ×4, 12 cm⁻¹, 2.4 km/s, 29 ps, 1.5%; branch 2 at q = (1/19, 1/9, 0), ×4, 11 cm⁻¹, 1.7 km/s, 50 ps, 1.2%; branch 1 at q = (1/19, 1/9, 1/7), ×8, 10 cm⁻¹, 1.4 km/s, 42 ps, 1.2%; branch 1 at q = (1/19, 0, 2/7), ×4, 16 cm⁻¹, 3.3 km/s, 15 ps, 1.2%. The modes nearest Γ also stand for the longer waves that the mesh misses, so their shares, and those of the lowest frequencies, depend on the mesh. The four-phonon rates are sampled at random, so the lifetime and share of a mode that is scattered mostly that way can be far off.", "It would be 30% higher without four-phonon scattering, the same with one isotope of each element, and 2% lower by relaxation times, which treat every collision as resisting the flow. Tunnelling between modes gives 11% of it, or 0.09 W/(m K), which is left out of the shares of the heat above. Our own correction for the longest sound waves, which phono3py's mesh samples poorly, gives 7% of the conductivity. In grains of 100 nm, whose walls scatter every phonon, it is 0.69 W/(m K), or 84% as much. That includes 0.09 W/(m K) of tunnelling, which was calculated again with the walls' scattering added to the modes' widths. Of the heat in those grains, tunnelling aside, half is carried below 33 cm⁻¹ and nine tenths below 70, and the lowest three branches carry 75%. With tunnelling, the conductivity within such a grain is 1.10 W/(m K) along a, 0.50 along b and 0.47 along c. Tunnelling isn't calculated again for the mean values without four-phonon scattering and with one isotope of each element, but is held at 0.09 W/(m K).", "By the fitted force constants, the lowest optical mode at Γ is 43 cm⁻¹, with 62% of its kinetic energy on Te and 38% on Rb; and the lowest mode of the waves that double the cell, at the zone-boundary point q = (0, 0, 1), is 3 cm⁻¹, moving the atoms mostly along a, with 51% of its kinetic energy on Te, 30% on Rb and 19% on Pd. Under 40 cm⁻¹ the fit can be off by tens of cm⁻¹, and can hide a weak instability. A mode can be low because its atoms are heavy, so these shares needn't show which atom is held most loosely.", "At 600 K its phonons are strongly damped. Heat then also shifts their frequencies, which is left out, and can change the value by a third or more.", "In its harmonic spectrum, by frozen waves, a mode at Γ or on the zone's boundary is too soft, beside the calculation's noise, to be sure of its frequency or that it's real."]}, "run_times": {"this_property": ["Drawing of randomly displaced supercells: 1 s on 4 vCPUs (Intel Xeon).", "r²SCAN+rVV10 single point, 78 runs: from 17 s (20 atoms, 8 k-points) to 39 s (25 atoms, 2×2×2 k-mesh) on 4 vCPUs (AMD EPYC), summing to 32 min.", "r²SCAN+rVV10 single point, 64 runs: from 9 s (30 atoms, 6 k-points) to 29 s (30 atoms, 18 k-points) on 16 vCPUs (AMD EPYC), summing to 15 min.", "r²SCAN DFPT permittivity and Born charges with their ground state (5 atoms, 135 k-points, 648-point k-mesh for the density and further k-points of its own for the field's response): 38 s on 16 vCPUs (AMD EPYC).", "phono3py and FourPhonon, phonon Boltzmann transport with three-phonon scattering and randomly sampled four-phonon processes, after a fit of force constants to given forces (5 atoms, 2,394 three-phonon q-points): 6.7 min on 16 vCPUs (AMD EPYC).", "Together these used 8.0 vCPU-hours."]}}